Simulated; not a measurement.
{"formula": "Sc5Ge2Te2", "space_group": "Cmce", "property": "Bader charges", "method": {"name": "r²SCAN, with Bader's analysis of the density", "program": "our DFT code", "known_error": "In our tests on over 100 crystals, our DFT code's and VASP's mean charges of an element differed by 0.01 e in the median, and by about 0.3 e at most, in perchlorates, where our DFT code's match a calculation with all the electrons."}, "notes": ["Sites are numbered by element in the order of the structure's list, and are given only where an element's atoms differ by 0.05 e or more.", "A Bader charge is not an oxidation state: in a salt it's usually smaller, and in an alloy it also counts how the atoms share the space.", "Our own script averages the atoms' charges, and gives any maximum of the density on a bond between two like atoms of a non-metal or metalloid to those atoms.", "Electrons between the atoms, as in an electride, count as an atom's unless the density has a maximum there.", "The values leave out spin–orbit coupling."], "caution": "The crystal's structure or ground state is in some doubt; see the notes after the results.", "values": {"mean_charges_e": {"Sc": 1.44, "Ge": -2.05, "Te": -1.55}, "charges_of_unlike_sites_e": {"Sc1": 1.36, "Sc2": 1.46}, "mean_basin_volumes_Å3": {"Sc": 12.5, "Ge": 29.5, "Te": 38.0}}, "structure": {"cell": {"a": 14.33, "b": 7.437, "c": 7.418}, "sites": [["Sc", "4a", 0, 0, 0], ["Sc", "16g", 0.123, 0.1594, 0.3377], ["Ge", "8f", 0, 0.1407, 0.6386], ["Te", "8d", 0.2052, 0, 0]], "relaxed_in": "r²SCAN", "starting_structure": "a calculated one from the Alexandria database"}, "ground_state": {"method": "r²SCAN", "program": "our DFT code", "energy_above_hull_meV_per_atom": 30, "magnetic_order": "ferromagnetic", "kind_of_order_is_decided_in_this_method": false}, "notes_on_the_results": {"notes": ["The remaining notes are on the crystal's structure and ground state.", "The magnetic order is undecided, since the lowest states are too close to rank with confidence. DFT often gives a metal weak moments that the real one lacks, so this one's may not be real."]}, "run_times": {"this_property": ["Our DFT code, r²SCAN single point with Bader charges (18 atoms, 256 k-points, spin-polarised): 66 s on 16 vCPUs (AMD EPYC)."]}}